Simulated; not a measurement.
{"formula": "Ho2CdS4", "space_group": "Fd-3m", "property": "infrared spectrum", "method": {"name": "r²SCAN+rVV10, from the harmonic vibrations at Γ and the Born charges, with the response to a field in r²SCAN", "program": "our DFT code", "known_error": "In our tests of r²SCAN on 200 measured infrared and Raman lines of 41 crystals, half of the frequencies were within 1.6% and nine in ten within 7%, soft ones worst, but no intensity was compared with a measurement; none of those tests used our PAW files with 4f in the core."}, "notes": ["By symmetry, the optical modes are A1g + Eg + 3T2g, seen in Raman spectra alone; 4T1u, seen in infrared spectra alone; and 2A2u + 2Eu + T1g + 2T2u, seen in neither.", "Only a few kinds of bond are examined in naming a mode's motion, so it may also stretch others.", "The lines are at their harmonic, transverse frequencies. Stability away from Γ wasn't calculated. Intensities are areas, averaged over directions and for a mole of the formula as it's written. A relative one has the largest as 100, and is null where symmetry forbids the line. Only the main shares of the kinetic energy are given.", "The remaining notes are on the crystal's structure and ground state.", "Ho is calculated as trivalent, with its 4f electrons held in the core, so their moment and levels are left out. Its PAW file is pslibrary's, regenerated with an added f projector that was set by agreement with VASP.", "The gap in r²SCAN+rVV10 is typically 20 to 30% too narrow, by our tests."], "structure": {"origin_choice": 2, "cell": {"a": 11.147}, "sites": [["Ho", "16c", 0, 0, 0], ["Cd", "8b", 0.375, 0.375, 0.375], ["S", "32e", 0.243, 0.243, 0.243]], "relaxed_in": "r²SCAN+rVV10", "starting_structure": "a calculated one from the Materials Project"}, "values": {"infrared_active_lines": 4, "strongest_line_cm-1": 189, "its_intensity_km_per_mol": 1971, "total_intensity_km_per_mol": 3007, "highest_polar_longitudinal_frequency_cm-1": 329, "lines": [{"frequency_cm-1": 46, "symmetry": "T2u", "relative_intensity": null, "raman_active": false, "kinetic_energy": "Ho 85%"}, {"frequency_cm-1": 73, "symmetry": "T1u", "relative_intensity": 1, "raman_active": false, "kinetic_energy": "Cd 46%, Ho 42%"}, {"frequency_cm-1": 86, "symmetry": "Eu", "relative_intensity": null, "raman_active": false, "kinetic_energy": "Ho 94%"}, {"frequency_cm-1": 94, "symmetry": "T2g", "relative_intensity": null, "raman_active": true, "kinetic_energy": "Cd 95%"}, {"frequency_cm-1": 153, "symmetry": "T1u", "relative_intensity": 8, "raman_active": false, "kinetic_energy": "Ho 66%, Cd 31%"}, {"frequency_cm-1": 171, "symmetry": "A2u", "relative_intensity": null, "raman_active": false, "kinetic_energy": "Ho 96%"}, {"frequency_cm-1": 189, "symmetry": "T1u", "relative_intensity": 100, "raman_active": false, "kinetic_energy": "S 75%, Ho 25%", "motion": "stretches Ho–S"}, {"frequency_cm-1": 206, "symmetry": "T2u", "relative_intensity": null, "raman_active": false, "kinetic_energy": "S 85%", "motion": "stretches Ho–S"}, {"frequency_cm-1": 209, "symmetry": "T1g", "relative_intensity": null, "raman_active": false, "kinetic_energy": "S 100%", "motion": "stretches Ho–S"}, {"frequency_cm-1": 214, "symmetry": "Eg", "relative_intensity": null, "raman_active": true, "kinetic_energy": "S 100%", "motion": "stretches Ho–S"}, {"frequency_cm-1": 240, "symmetry": "Eu", "relative_intensity": null, "raman_active": false, "kinetic_energy": "S 94%", "motion": "stretches Ho–S"}, {"frequency_cm-1": 253, "symmetry": "T2g", "relative_intensity": null, "raman_active": true, "kinetic_energy": "S 98%", "motion": "stretches Ho–S"}, {"frequency_cm-1": 279, "symmetry": "T1u", "relative_intensity": 44, "raman_active": false, "kinetic_energy": "S 88%", "motion": "stretches Ho–S and Cd–S"}, {"frequency_cm-1": 299, "symmetry": "T2g", "relative_intensity": null, "raman_active": true, "kinetic_energy": "S 97%", "motion": "stretches Ho–S and Cd–S"}, {"frequency_cm-1": 328, "symmetry": "A2u", "relative_intensity": null, "raman_active": false, "kinetic_energy": "S 96%", "motion": "stretches Ho–S and Cd–S"}, {"frequency_cm-1": 347, "symmetry": "A1g", "relative_intensity": null, "raman_active": true, "kinetic_energy": "S 100%", "motion": "stretches Cd–S and Ho–S"}]}, "ground_state": {"method": "r²SCAN+rVV10", "program": "our DFT code", "energy_above_hull_meV_per_atom": 4, "magnetic_order_without_4f_moments": "none"}, "notes_on_the_results": {"notes": ["The Born charges, as means over directions and each element's atoms, are 3.73 for Ho, 2.58 for Cd and −2.51 for S. A flat surface's strongest phonon polariton, at which the permittivity is −1, lies at 319 cm⁻¹, and most of its motion is that of lines of higher frequency than the one at 189 cm⁻¹."]}, "run_times": {"this_property": ["Our DFT code, r²SCAN+rVV10 finite-difference Γ-point phonons with their ground state (14 atoms, 4×4×4 k-mesh): 1.7 min on 16 vCPUs (Intel Xeon).", "Our DFT code, r²SCAN DFPT permittivity and Born charges with their ground state (14 atoms, 4×4×4 k-mesh, 6×6×6 k-mesh for the field's response in a reduced basis): 2.2 min on 16 vCPUs (AMD EPYC).", "Together these used 62 vCPU-minutes."]}}